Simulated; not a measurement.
{"formula": "Y2NiFeO6", "space_group": "P2_1/c", "property": "plasma frequency and Fermi velocity", "method": {"name": "r²SCAN+U (U = 2.4 eV on Ni and 2.5 eV on Fe)", "program": "The DFT code and BoltzTraP2 26.3.1", "known_error": "In our tests on 28 metals, its plasma frequencies missed the measured ones by 13% in the median and were mostly too high, most of all in the magnets Fe and FeSn, at 1.7 and 2.6 times the measured."}, "notes": ["BoltzTraP2 interpolated the bands from 5325 irreducible k-points. The sums over the Fermi surface are at 300 K, without spin–orbit coupling. The plasma frequency is Drude's, unscreened. All electrons are taken to have one mean free path λ, which isn't calculated. Correlations that make electrons heavier are left out.", "These figures depend on the U, and this method can leave a real Mott insulator metallic.", "These are the figures of the magnetic order that is given, and can change much with that order.", "The remaining notes are on the crystal's structure and ground state.", "r²SCAN+U can choose the wrong magnetic order, or give one to a crystal that really has none."], "caution": "The crystal's structure or ground state is in some doubt; see the notes after the results.", "structure": {"cell": {"a": 5.231, "b": 5.605, "c": 9.116, "beta": 124.65}, "sites": [["Y", "4e", 0.23, 0.075, 0.7498], ["Ni", "2a", 0, 0, 0], ["Fe", "2d", 0.5, 0, 0.5], ["O", "4e", 0.1447, 0.1886, 0.4472], ["O", "4e", 0.2534, 0.6961, 0.4447], ["O", "4e", 0.3589, 0.0338, 0.252]], "relaxed_in": "r²SCAN+U (U = 2.4 eV on Ni and 2.5 eV on Fe)", "starting_structure": "a calculated one from the Alexandria database"}, "values": {"plasma_frequency_eV": 2.02, "rms_fermi_velocity_1e5_m_per_s": 3.73, "resistivity_times_mean_free_path_1e-16_ohm_m2": 46.0, "lowest_plasma_frequency_eV": 1.66, "highest_plasma_frequency_eV": 2.48, "resistivity_times_mean_free_path_along_best_axis_1e-16_ohm_m2": 31.4, "resistivity_times_mean_free_path_along_worst_axis_1e-16_ohm_m2": 65.8, "spin_polarisation_of_current_percent": 100}, "ground_state": {"method": "r²SCAN+U", "program": "dft", "energy_above_hull_meV_per_atom": 12, "magnetic_order": "ferromagnetic"}, "notes_on_the_results": {"notes": ["The plasma frequency is 2.48 eV normal to the ab plane, 1.84 along b and 1.66 along a, with a root mean square of 2.02.", "The resistivity times λ is 31.4 × 10⁻¹⁶ Ω m² normal to the ab plane, 55.1 along b and 65.8 along a, with a harmonic mean of 46.0.", "The mean plasma frequency is 2.02 eV for the majority spin and 0.00 eV for the minority spin, which add in squares. In these sums the two spins have 0.12 and 0.00 states per eV and atom. With one relaxation time, the current's spin polarisation is 100%, in favour of the majority spin.", "The remaining notes are on the crystal's structure and ground state.", "The crystal comes out as a metal with its U, which suits insulators: a U favours moments, and an order of charges or orbitals that would open a gap can be missed."]}, "run_times": {"this_property": ["r²SCAN+U single point with band energies, 23 runs (20 atoms, 512 k-points, spin-polarised): from 53 s (bands at 102 k-points) to 3.3 min (bands at 481 k-points) on 16 vCPUs, summing to 32 min.", "BoltzTraP2, band interpolation and Boltzmann transport, 4 runs (20 atoms, 4 bands): from 3 s (102 irreducible k-points) to 18 s (1,924 irreducible k-points) on 4 vCPUs (AMD EPYC), summing to 29 s.", "BoltzTraP2, band interpolation and Boltzmann transport (20 atoms, 4 bands, 5,325 irreducible k-points): 72 s on 32 vCPUs (AMD EPYC).", "Together these used 9.2 vCPU-hours."]}}